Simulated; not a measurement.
{"formula": "MgPd2Ag", "space_group": "P4/mmm", "property": "optical response and colour of a metal", "method": {"name": "r²SCAN", "program": "dft", "known_error": "In our tests on 21 metals, its reflectance near 633 nm missed the measured one by 4 percentage points in the median, but by 19 to 28 in copper, TiN and AuAl₂, and in an earlier test by 38 in VN."}, "notes": ["The spectrum is that of independent particles, without local fields or spin–orbit coupling. The free electrons' damping isn't calculated, but taken as 0.1 eV. The transitions between bands are smeared by 0.1 eV, and their lifetimes, which would smooth peaks and dips, are left out.", "A reflectance is a flat surface's at normal incidence, and the colour is that of its mirror reflection in daylight. They and ε are means over polarisations. The film is free-standing and has that mean ε, and the sunlight is AM1.5G. The sphere is far smaller than the wavelength, and a value for a range is a mean over photon energy.", "r²SCAN puts the filled d bands of Ag too high, so any transitions from them begin too low, in a true metal by some tenths of an eV.", "The lowest plasmon is taken as the first energy at which ε₁ rises through zero with an ε₂ under 2, or under 5 if that zero is sharp."], "values": {"unscreened_plasma_energy_of_free_electrons_eV": 6.3, "least_unscreened_plasma_energy_over_polarisations_eV": 5.99, "polarisation_of_plasmon_and_onset": "along c", "lowest_plasmon_eV": null, "interband_onset_eV": null, "reflectance_percent": {"450 nm": 55, "550 nm": 59, "633 nm": 58, "650 nm": 58}, "permittivity_at_633_nm": {"ε1": -4.7, "ε2": 19}, "interband_ε2": {"0.5 eV": 21, "0.75 eV": 11, "1 eV": 10, "1.25 eV": 10, "1.5 eV": 15, "2 eV": 18, "3 eV": 9.4, "5 eV": 4.5}, "plasmonic_quality_−ε1/ε2_at_633_nm": 0.24, "colour_CIELAB": {"L*": 81, "a*": -1, "b*": 3, "C*": 3}, "sunlight_absorbed_by_an_opaque_piece_percent": 37, "daylight_through_a_10_nm_film_percent": 26, "width_of_hyperbolic_range_eV": 0.0, "absorption_of_a_small_sphere_in_water_um2_per_um3": {"400 to 700 nm": 20, "700 to 1350 nm": 7.4}, "mean_interband_ε2_from_800_to_2500_nm": 12}, "structure": {"cell": {"a": 4.154, "c": 3.666}, "sites": [["Mg", "1a", 0, 0, 0], ["Pd", "2e", 0, 0.5, 0.5], ["Ag", "1c", 0.5, 0.5, 0]], "relaxed_in": "r²SCAN", "starting_structure": "a calculated one from the Alexandria database"}, "ground_state": {"method": "r²SCAN", "program": "dft", "energy_above_hull_meV_per_atom": 4, "magnetic_order": "none"}, "notes_on_the_results": {"notes": ["The free electrons' plasma energy is 6.30 eV (6.0 across c and 6.9 along c). The plasmon is given for light polarised along c, where the crystal conducts best. That polarisation's ε₁ first rises through zero at 6.90 eV, but with an ε₂ of 2.2 that is too damped to count as a plasmon. With such a loss a zero counts only if its width is under a fifth of its energy, and this one's width is 3.38 eV. That polarisation has no plasmon up to 24 eV.", "Up to 8 eV, the mean ε₂ of the transitions between bands has a local peak of 20 at 1.8 eV. For light polarised along c, the ε₂ of the transitions between bands is already over 1 at 0.3 eV, the lowest energy that is looked at, so no onset is given.", "At 633 nm, depending on the polarisation, it reflects 57% across c and 62% along c, a contrast of 5 points.", "The absorption of a small sphere of it in water has no strong, clear peak between 0.5 and 5 eV, but rises to 100 μm² per μm³ by 5 eV. The sphere's plasmon needs ε₁ near −3.5 and a small ε₂.", "From 1.42 eV to 1.71 eV, ε₁ is negative for one polarisation and positive for another. But to count as hyperbolic it has to be larger in size than ε₂ in both, and no such range is 0.05 eV wide. Within that stretch it comes nearest at 1.52 eV, where ε is 1.6 + 18i across c and −5.5 + 13i along c."]}, "run_times": {"this_property": ["r²SCAN single point with independent-particle optics (4 atoms, 972 k-points, 30 empty bands, k·p interpolation between the k-points): 2.6 min on 4 vCPUs (AMD EPYC)."]}}